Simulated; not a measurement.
{"formula": "Sc4Co3Ru", "space_group": "P4/mmm", "property": "magnetic moments under pressure", "method": {"name": "r²SCAN, from cells of slightly less and more volume with the shape and atoms relaxed, at 0 K", "program": "dft", "known_error": "In our tests of r²SCAN on three strongly magnetic metals, the net moment's fall with pressure was within 12% of the measured one in two of them, but three times too small in YFe₂, and in 29 crystals whose d ln m/d ln V was 1 or more, another meta-GGA found no magnetic order in half, and typically differed by a factor of two in the rest."}, "notes": ["The remaining notes are on the crystal's structure and ground state.", "r²SCAN puts the magnetic metals Cr, Fe and Co too low in energy beside many of their compounds, so one that has been made can seem unstable, most of all where that element is among its competing phases.", "r²SCAN can give a metal moments that are too large, or that the real one lacks, and can choose the wrong order."], "structure": {"cell": {"a": 3.182, "c": 12.452}, "sites": [["Sc", "2g", 0, 0, 0.1245], ["Sc", "2g", 0, 0, 0.3739], ["Co", "1c", 0.5, 0.5, 0], ["Co", "2h", 0.5, 0.5, 0.2451], ["Ru", "1d", 0.5, 0.5, 0.5]], "relaxed_in": "r²SCAN", "starting_structure": "a calculated one from the Alexandria database"}, "values": {"log_moment_slope_with_log_volume": 2.04, "hydrostatic_bulk_modulus_GPa": 106}, "ground_state": {"method": "r²SCAN", "program": "dft", "energy_above_hull_meV_per_atom": 5, "magnetic_order": "antiferromagnetic"}, "notes_on_the_results": {"notes": ["With 2% less and more volume (steps of 0.02 in ln V), and the shape and atoms relaxed, in the same magnetic order, the pressure changes by +2.21 and −2.03 GPa, which is a bulk modulus of 106 GPa. Each 1% of volume changes a by 0.33% and c by 0.33%.", "The integral of the spin density's size, which is 0.71 μB per atom, changes by −4.17% when squeezed and by +3.98% when stretched, so d ln m/d ln V is 2.04."]}, "run_times": {"this_property": ["r²SCAN relaxation in a fixed cell, 5 runs (16 atoms, 338 k-points, spin-polarised): from 35 s (1 step) to 57 s (3 steps) on 16 vCPUs (AMD EPYC), summing to 3.9 min."]}}